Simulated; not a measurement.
{"formula": "Th2S5", "space_group": "Pbcn", "property": "point defect", "of": {"defect": "F on S's site", "site": ["S", "4c", 0, 0.7517, 0.25]}, "method": {"name": "HSE06 supercell at one k-point, with the atoms held where r²SCAN left them after a search in PBEsol, and corrected for its size", "program": "VASP 6.6.1, with our DFT code for the band gap and the permittivities, and pydefect 0.10.1 for the correction"}, "notes": ["Only the nearest neighbours are listed, so longer bonds may be left out.", "The remaining notes are on the crystal's structure and ground state.", "The gap in r²SCAN is typically 20 to 30% too narrow, by our tests."], "caution": "Some of these results are doubtful; see the notes after them.", "structure": {"cell": {"a": 7.646, "b": 10.226, "c": 7.686}, "sites": [["Th", "8d", 0.2325, 0.1461, 0.0203], ["S", "4c", 0, 0.7517, 0.25], ["S", "8d", 0.0978, 0.3986, 0.1506], ["S", "8d", 0.1381, 0.1082, 0.389]], "relaxed_in": "r²SCAN", "starting_structure": "a calculated one from the Materials Project"}, "values": {"host_band_gap_eV": 2.74, "stable_charges": null, "transition_levels": [{"charges": "+1/-1", "above_valence_band_eV": null, "below_conduction_band_eV": null}]}, "ground_state": {"method": "r²SCAN", "program": "our DFT code", "energy_above_hull_meV_per_atom": 0, "magnetic_order": "none"}, "notes_on_the_results": {"notes": ["Charges from +1 to −1 were calculated, in a supercell of 56 atoms whose images lie 10.8 Å apart. There, at one mean-value k-point, away from Γ, VASP relaxed 14 defect structures with PBEsol, and then, with r²SCAN, the best at each charge that the defect held. A relaxation stops, often at its first step in the second functional, once it is predicted to gain under 4 meV more in the first or 8 meV in the second, and that gain is counted. One that runs out of steps may have up to 50 meV left. The size correction (after Kumagai and Oba) uses a static permittivity of 18 to 33 by axis. Of three sites it is on the one that is lowest at a charge of +1, by 0.07 and 0.16 eV in PBEsol. Its other charges were started only there, and on another site its levels may differ.", "VASP then ran HSE06 on two of the defect's structures and on the perfect cell, with the atoms held. Those are the states that were stable in r²SCAN or might become so, and the hybrid hasn't tested any other charge. The valence-band top is the perfect cell's highest level, moved by r²SCAN's step from its k-point to the true top, and the gap of 2.7 eV is HSE06's by our DFT code. These values leave out spin–orbit coupling, which widens the ground state's gap by 0.02 eV.", "As the Fermi level rises through the gap, the defect's charge seems to go from +1 to −1. (+1/−1) isn't settled: at a charge of 0, the search for a trapped electron found only one that is spread over many atoms, whose depth this method can't give. Whatever that state's energy, the charges +1 and −1 cross 2.18 eV above the valence-band top and 0.56 eV below the conduction-band bottom, so the donor level is at least that deep. The charge of −1 may not be stable at all, since the state at a charge of 0 may lie lower.", "Counting from the valence-band top, the study from r²SCAN's energies, in the same gap, has (+1/−1) unsettled at 2.10 eV.", "At a charge of +1, it has 2 Th at 2.46 to 2.58 Å and 6 S at 2.94 to 3.62 Å, where S had 4 Th at 2.92 Å and 8 S at 3.30 to 3.52 Å (of which 2 Th are now 3.41 to 3.48 Å away and 2 S are now 3.64 to 3.87 Å away), and lies 0.5 Å off the site. At a charge of −1, it has 2 Th at 2.27 to 2.90 Å and 6 S at 3.00 to 3.31 Å, where S had 4 Th at 2.92 Å and 8 S at 3.30 to 3.52 Å (of which 2 Th are now 3.40 to 3.46 Å away and 2 S are now 3.73 to 4.17 Å away), and lies 0.7 Å off the site, and one S atom has moved 1.1 Å towards the defect's site.", "Much of the conduction-band bottom lies on Th, whose 5f levels r²SCAN misplaces, so the defect's levels are less sure than usual.", "HSE06 often makes so wide a gap too narrow, by a few tenths of an eV or, in the widest, by over 2 eV, so levels may lie further from one edge or both than is given, and one just inside the true gap may be missed."], "on_the_method": {"known_error": "Twenty donors' levels were 0.13 eV from measured ones on average, but the eight deeper than 0.1 eV were 0.3 off and the worst 1.2."}}, "run_times": {"this_property": ["Our DFT code, r²SCAN single point (28 atoms, 3×3×3 k-mesh): 25 s on 4 vCPUs (Intel Xeon).", "Our DFT code, HSE06 single point with band energies (28 atoms, 3×3×3 k-mesh, bands at 5 k-points): 3.5 min on 32 vCPUs (AMD EPYC).", "Our DFT code, r²SCAN single point with band energies (28 atoms, 32 k-points, bands at 4 k-points): 40 s on 4 vCPUs (Intel Xeon).", "Our DFT code, r²SCAN DFPT Γ-point phonons, permittivity and Born charges with their ground state (28 atoms, 36 k-points, 100-point k-mesh for the density and further k-points of its own for the field's response): 7.6 min on 16 vCPUs (Intel Xeon).", "pydefect, finite-size charge corrections, 18 runs: 2 to 4 s each on 4 vCPUs, summing to 41 s.", "Its runs, timed or not, include those on the perfect crystal, and the semilocal search for the defect's structures."]}}